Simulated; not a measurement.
{"formula": "Lu5GaS9", "space_group": "P-1", "property": "point defect", "of": {"defect": "S on Ga's site"}, "method": {"name": "r²SCAN supercell at one k-point, searched from several starting structures in PBEsol, corrected for its size, and set against HSE06's band edges", "program": "VASP 6.6.1, with our DFT code for the band edges and the permittivity, and pydefect 0.10.1 for the correction", "known_error": "This sort of defect wasn't checked systematically, but donors' levels deeper than 0.1 eV were 0.4 eV from measured ones on average, and anion vacancies' 0.6 eV, and localised holes were up to 0.8 eV too deep; formation energies were 0.5 eV off for Schottky and Frenkel pairs, nearly all in halides, and a like calculation of neutral oxygen vacancies was 0.8 eV off."}, "notes": ["Charges from +3 to −1 were calculated, in a supercell of 60 atoms whose images lie 11.4 Å apart. There, at one mean-value k-point, away from Γ, VASP relaxed 20 defect structures with PBEsol, and then, with r²SCAN, the best at each charge that the defect held. A relaxation stops, often at its first step in the second functional, once it is predicted to gain under 4 meV more in the first or 8 meV in the second, and that gain is counted. One that runs out of steps may have up to 50 meV left. The size correction (after Kumagai and Oba) uses a static permittivity of 12.2 to 13.5 by axis.", "The remaining notes are on the crystal's structure and ground state.", "The gap in r²SCAN is typically 20 to 30% too narrow, by our tests."], "caution": "Some of these results are doubtful; see the notes after them.", "values": {"host_band_gap_eV": 2.76, "stable_charges": [3, 1, 0, -1], "further_charges_may_be_stable": true, "transition_levels": [{"charges": "+3/+1", "above_valence_band_eV": 0.29, "below_conduction_band_eV": 2.47}, {"charges": "+1/0", "above_valence_band_eV": null, "below_conduction_band_eV": null}, {"charges": "0/-1", "above_valence_band_eV": 1.44, "below_conduction_band_eV": 1.32, "kind": "hole localised at the defect"}], "formation_energy_with_fermi_level_at_valence_band_top_eV": {"+3": 0.44, "+2": 0.76, "+1": 1.02, "0": 1.89, "-1": 3.33}, "formation_energy_with_fermi_level_in_mid_gap_eV": 1.89, "growth_for_these_energies": {"favours_the_defect": "most", "chemical_potentials_from_elements_at_0_K_eV": {"S": 0.0, "Ga": -2.04}, "in_equilibrium_with": ["elemental S", "solid Lu₂S₃ (structure by analogy)"]}, "opposite_growth": {"chemical_potentials_from_elements_at_0_K_eV": {"S": -0.97, "Ga": -0.58}, "in_equilibrium_with": ["solid Lu₂S₃ (structure by analogy)", "solid GaS from the Materials Project"], "adds_to_formation_energy_eV": 2.43}, "unpaired_electrons": {"+3": 0, "+1": 0, "0": 1, "-1": 0}}, "structure": {"cell": {"a": 7.745, "b": 10.045, "c": 10.147, "alpha": 106.29, "beta": 100.27, "gamma": 101.86}, "sites": [["Lu", "2i", 0.0358, 0.1891, 0.4565], ["Lu", "2i", 0.1375, 0.8537, 0.2227], ["Lu", "2i", 0.2486, 0.4896, 0.0101], ["Lu", "2i", 0.3097, 0.8218, 0.8782], ["Lu", "2i", 0.361, 0.1575, 0.7668], ["Ga", "2i", 0.3772, 0.5978, 0.4747], ["S", "2i", 0.0484, 0.6678, 0.9572], ["S", "2i", 0.0869, 0.9819, 0.8147], ["S", "2i", 0.1396, 0.3217, 0.7359], ["S", "2i", 0.1884, 0.6634, 0.6097], ["S", "2i", 0.2324, 0.0038, 0.4942], ["S", "2i", 0.3258, 0.3508, 0.3996], ["S", "2i", 0.3493, 0.6766, 0.2794], ["S", "2i", 0.418, 0.9923, 0.1545], ["S", "2i", 0.4801, 0.3338, 0.0393]], "relaxed_in": "r²SCAN", "starting_structure": "a measured one from the Crystallography Open Database"}, "ground_state": {"method": "r²SCAN", "program": "our DFT code", "energy_above_hull_meV_per_atom": 0, "magnetic_order": "none"}, "notes_on_the_results": {"notes": ["Aligned by the mean electrostatic potential, HSE06's valence-band top lies 0.39 eV below r²SCAN's, and its conduction-band bottom 0.20 eV above r²SCAN's, whose gap is 2.17 eV with the supercell's settings. Unless it is said below, a deep level stays put while those edges move, so its depth changes by that edge's shift.", "The level (+3/+1) takes more than one electron at once, but there the charge +2 lies 0.03 eV higher, so near that a negative U isn't shown. The level (+1/0) isn't settled, since if the localised hole comes out too deep, it comes out too near the valence band. The crossing (+1/−1) doesn't depend on that, and lies 1.16 eV above the valence-band top. At the level (0/−1) the hole is localised on a pair of S that were 3.44 Å apart. Its energy is taken from the orbital that it empties, in the distorted cell with that orbital filled, since r²SCAN would spread it out, and moves with the valence-band top from r²SCAN to HSE06. In our tests holes that spread this far over their neighbours came out 0.2 to 0.3 eV too deep in a cell of the usual size.", "At a charge of +3, it has 3 S at 2.04 to 2.10 Å, where Ga had 4 S at 2.25 to 2.32 Å (of which 1 S is now 3.20 Å away), and lies 1.0 Å off the site, and one S atom has moved 1.5 Å towards the defect's site, and two S have formed a bond of 2.04 Å. At a charge of +1, it has 3 S at 2.05 to 2.16 Å, where Ga had 4 S at 2.25 to 2.32 Å (of which 1 S is now 2.92 Å away), and lies 0.4 Å off the site. At a charge of −1, it has 2 S at 2.06 to 2.09 Å, where Ga had 4 S at 2.25 to 2.32 Å (of which 2 S are now 2.86 to 3.44 Å away), and lies 0.9 Å off the site. At a charge of 0 the defect has the localised hole. It is shared by two S, which close from 3.44 to 2.92 Å and hold 39% and 20% of its orbital.", "The following capture's numbers are only for information, and aren't settled, since the carrier is loosely trapped, and in GaN such a one's emission came out 0.8 eV too low. At a charge of 0 the defect can capture an electron from the conduction-band bottom, which frees 1.32 eV. The atoms then move, by 3.9 amu^½ Å in mass-weighted distance, and give 0.56 eV to phonons, so the emission peaks at 0.76 eV. Of that relaxation, 0.15 eV is the correction for the cell's size, mostly for the ions' polarisation beyond it. The motion and its forces are only those within the cell. By the forces that set off that motion, the phonons' mean energy is 24 meV, and so the Huang–Rhys factor is 23. That makes the band 0.27 eV wide at half its height in the cold, and 0.41 eV at 300 K. The two states' parabolas cross 0.26 eV up, which is the classical barrier to capture without light. Any error in HSE06's gap passes into these energies.", "That near the valence-band top, and at so high a charge, (+3/+1) may not lie in the gap at all, given the error of the correction for the cell's size.", "These numbers aren't settled, and are only for information. Counted from the valence-band top, the runs put the level (+1/0) at 0.87 eV.", "The level (+3/+1) lies inside r²SCAN's own valence band, and would leave the gap if it moved with that edge to HSE06's. The charge 0 is stable by only 0.28 eV, which is within this method's error, so it may not be stable at all. Only the nearest neighbours are listed, so longer bonds may be left out. HSE06 often makes so wide a gap too narrow, by a few tenths of an eV or, in the widest, by over 2 eV, so levels may lie further from one edge or both than is given, and one just inside the true gap may be missed. The edges' error also passes into the formation energies of charged states, and of those with a shallow or localised carrier."]}, "run_times": {"this_property": ["Our DFT code, r²SCAN single point (30 atoms, 12 k-points): 46 s on 4 vCPUs (Intel Xeon).", "Our DFT code, HSE06 single point (30 atoms, 12 k-points): 3.4 min on 32 vCPUs (Intel Xeon).", "Our DFT code, r²SCAN single point with band energies (30 atoms, 36 k-points, bands at 4 k-points): 12 s on 16 vCPUs (AMD EPYC).", "Our DFT code, r²SCAN DFPT Γ-point phonons, permittivity and Born charges with their ground state (30 atoms, 36 k-points, further k-points of its own for the field's response): 5.4 min on 16 vCPUs (AMD EPYC).", "pydefect, finite-size charge corrections, 28 runs: 2 to 5 s each on 4 vCPUs, summing to 67 s.", "Its runs, timed or not, include those on the perfect crystal, and any on an element, but not those behind its hull of competing phases."]}}